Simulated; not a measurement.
{"formula": "NiTi2O2(PO4)2", "space_group": "P2_1/c", "property": "band gap", "method": {"name": "HSE06, without phonons or spin–orbit coupling", "program": "dft", "known_error": "In our tests on 44 magnetic insulators of 3d metals, HSE06 missed the measured gap, mostly an edge of absorption, by 0.7 eV on average, and was usually too wide."}, "notes": ["Excitations within a partly filled d shell can absorb light far below this gap.", "Coordinates of k are in the reciprocal axes of the conventional cell.", "The remaining notes are on the crystal's structure and ground state.", "r²SCAN+U can choose the wrong magnetic order, or give one to a crystal that really has none."], "caution": "The crystal's structure or ground state is in some doubt; see the notes after the results.", "values": {"band_gap_eV": 4.66, "gap_type": "direct", "valence_top_at": "Γ", "conduction_bottom_at": "Γ", "least_direct_gap_eV": 4.66, "sizes_of_the_largest_moments_within_atomic_spheres_μB": {"Ni": 1.73}}, "structure": {"cell": {"a": 7.355, "b": 7.354, "c": 7.298, "beta": 119.21}, "sites": [["Ni", "2a", 0, 0, 0], ["Ti", "4e", 0.2642, 0.2229, 0.7899], ["P", "4e", 0.2461, 0.6253, 0.9947], ["O", "4e", 0.0589, 0.7456, 0.4078], ["O", "4e", 0.2199, 0.0013, 0.3147], ["O", "4e", 0.2284, 0.1606, 0.0014], ["O", "4e", 0.2565, 0.5111, 0.175], ["O", "4e", 0.4434, 0.7391, 0.0739]], "relaxed_in": "r²SCAN+U (U = 2.4 eV on Ni and 1.4 eV on Ti)", "starting_structure": "a calculated one from the Materials Project"}, "ground_state": {"method": "r²SCAN+U", "program": "dft", "energy_above_hull_meV_per_atom": 0, "band_gap_eV": 3.51, "magnetic_order": "ferromagnetic", "kind_of_order_is_decided_in_this_method": false}, "notes_on_the_results": {"notes": ["Both edges belong to the majority spin.", "The valence bands are as high at the zone-boundary point k = (0.5, 0, 0), to within 0.01 eV.", "The remaining notes are on the crystal's structure and ground state.", "The magnetic order is undecided, since the lowest states are too close to rank with confidence."]}, "run_times": {"this_property": ["HSE06 single point with band energies (30 atoms, 20 k-points, bands at 3 k-points, spin-polarised): 6.2 min on 16 vCPUs (AMD EPYC)."]}}